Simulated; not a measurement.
{"formula": "Ca2LaTaN4", "space_group": "Pmn2_1", "property": "electronic permittivity and Born charges", "method": {"name": "HSE06 perturbation theory, with the ions held, on the structure from r²SCAN", "program": "dft", "known_error": "In our tests of HSE06 on 19 crystals without moments, the electronic permittivity was typically 2% from the measured one, and at worst 35% too low."}, "notes": ["The indices and the reflectance, at normal incidence, hold well below the gap and above the vibrations, and the polarisability is by Clausius and Mossotti's relation. A single permittivity is a mean over directions, and the single index and the reflectance follow from the mean electronic permittivity. The principal indices are listed lowest first, and the birefringence is their spread.", "Tensors have x along a and y in the plane of a and b, and a Born tensor is that of the atom at its site's listed position, with a row for each direction of the field. An element's sites are numbered in the structure's order.", "The structure's stability wasn't tested in HSE06.", "The values leave out spin–orbit coupling.", "The remaining notes are on the crystal's structure and ground state.", "The gap in r²SCAN is typically 20 to 30% too narrow, by our tests."], "structure": {"cell": {"a": 7.709, "b": 6.746, "c": 5.414}, "sites": [["Ca", "4b", 0.2468, 0.1661, 0], ["La", "2a", 0, 0.3498, 0.4983], ["Ta", "2a", 0, 0.6813, 0.0288], ["N", "2a", 0, 0.3929, 0.9641], ["N", "2a", 0, 0.6822, 0.3834], ["N", "4b", 0.2187, 0.8173, 0.9446]], "relaxed_in": "r²SCAN", "starting_structure": "a calculated one from the Alexandria database"}, "values": {"electronic_permittivity": 5.03, "refractive_index": 2.24, "principal_refractive_indices": [2.173, 2.267, 2.286], "birefringence": 0.114, "reflectance_below_the_gap": 0.147, "electronic_polarisability_Å3_per_formula_unit": 19.3, "electronic_permittivity_tensor": [[5.23, 0, 0], [0, 4.72, 0], [0, 0, 5.14]], "born_charges_e": [{"site": "Ca", "mean": 2.23, "tensor": [[1.97, 0.2, -0.02], [0.05, 2.48, -0.02], [-0.2, -0.15, 2.26]]}, {"site": "La", "mean": 3.79, "tensor": [[4.33, 0, 0], [0, 3.19, -0.06], [0, -0.71, 3.86]]}, {"site": "Ta", "mean": 3.32, "tensor": [[4.0, 0, 0], [0, 2.63, -0.27], [0, 0.13, 3.32]]}, {"site": "N1", "mean": -2.74, "tensor": [[-1.77, 0, 0], [0, -3.3, -0.32], [0, -0.64, -3.17]]}, {"site": "N2", "mean": -2.81, "tensor": [[-1.82, 0, 0], [0, -2.31, 0.23], [0, 0.49, -4.3]]}, {"site": "N3", "mean": -3.01, "tensor": [[-4.34, -0.54, 0.33], [-0.48, -2.58, 0.26], [0.55, 0.27, -2.12]]}]}, "ground_state": {"method": "r²SCAN", "program": "dft", "energy_above_hull_meV_per_atom": 0, "magnetic_order": "none"}, "run_times": {"this_property": ["HSE06 single point (16 atoms, 16 k-points): 20 s on 16 vCPUs (AMD EPYC).", "HSE06 DFPT permittivity and Born charges with their ground state (16 atoms, 16 k-points, further k-points of its own for the field's response): 96 s on 16 vCPUs (AMD EPYC).", "Together these used 31 vCPU-minutes."]}}